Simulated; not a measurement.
{"material": "amorphous Ga₀.₇In₀.₃O₁.₀₉N₀.₂₇ on GaN", "family": "amorphous insulators on GaN and silicon carbide", "design": {"channel": "GaN", "host": "Ga", "guest": "In", "share": 0.3, "nitrogen": 0.2}, "what": "one cell of amorphous Ga₀.₇In₀.₃O₁.₀₉N₀.₂₇", "formula": "Ga37In16N15O57", "method": "Quenched from the melt with the learned potential PET-MAD, which also gave the vibrations, and relaxed with its cell in r²SCAN (our DFT code). The gap with vibrations is from one snapshot, so its difference from the gap at rest is noisy. A gap is at Γ. It passes over one filled level for every 20 anions, and up to as many empty ones that are spread over fewer than ten atoms. The optical permittivity is from r²SCAN in VASP.", "check_against_measurements": {"summary": "Barriers for holes were compared with 18 photoemission values from three groups, mostly of simple oxides on GaN. A change of insulator within one group's values was 0.63 eV off, against 1.03 eV for predicting no change, but among the metal oxides alone it was hardly better than predicting no change. Barriers for electrons failed the same check (1.6 eV off, no better than no change), and oxynitrides, the interface's own dipole and the other properties are unchecked.", "properties": {"barrier for holes": {"bar": "missed, with an error in a change of 0.63 eV, where 0.5 was allowed and predicting no change gives 1.03", "least_change_taken_as_resolved": "0.65 eV"}}, "failed": {"barrier for electrons": "an error in a change of 1.63 eV, against a bar of 0.50 and 1.60 for predicting no change"}}, "known_limit": "Against 12 measured cases on GaN and SiC, ten of this method's conduction edges were within about 0.8 eV, as often high as low. MgO's was about 3 eV too low, and that of an oxide of Al and Ti 1.5 eV too high. So a change in the barrier for electrons between insulators was no better than predicting none.", "caveats": ["By our own rule, a cell is partly crystallised if its cations' strongest Bragg peak is over half a perfect crystal's. Glassy ones have 0.15 to 0.4 of it, and some lie between.", "The hybrid's gaps of these glasses can miss those of real films by about 2 eV either way. Silica's is 9.9 eV against a measured 8.9 (Afanas'ev and Stesmans, 2000), and MgO's barriers on GaN are 2.3 eV for holes and 0.1 for electrons, against a measured 1.2 and 2.8 (Supardan and colleagues, 2019)."], "quench_ps": 14.7, "partly_crystallised": false, "density_g_cm3": 5.461, "optical_permittivity_zz": 4.19, "gap_ev": {"r2scan": 1.732, "hse06": 2.618, "dielectric_dependent_pbe0": 3.24, "dielectric_dependent_pbe0_with_vibrations": 3.077}, "cations": {"Ga": {"anions_around": 4.108, "median_bond_angstrom": 1.885}, "In": {"anions_around": 5.125, "median_bond_angstrom": 2.172}}, "largest_force_left_ev_angstrom": 0.049, "structure_from_learned_potential": {"lattice_angstrom": [[11.909, 0.0, 0.0], [0.0, 11.909, 0.0], [0.0, 0.0, 11.909]], "sites_fractional": [["O", 0.7114, 0.8588, 0.2509], ["O", 0.5312, 0.2623, 0.3614], ["O", 0.9799, 0.6095, 0.4584], ["O", 0.2715, 0.961, 0.4354], ["Ga", 0.0221, 0.0184, 0.3959], ["In", 0.3484, 0.6463, 0.3225], ["Ga", 0.237, 0.0149, 0.2858], ["Ga", 0.4157, 0.1073, 0.1847], ["O", 0.8962, 0.5255, 0.1932], ["O", 0.6305, 0.6008, 0.341], ["Ga", 0.3154, 0.437, 0.5484], ["In", 0.8531, 0.3917, 0.0907], ["In", 0.9714, 0.6471, 0.1061], ["O", 0.5827, 0.2219, 0.6399], ["O", 0.8457, 0.7624, 0.5546], ["O", 0.3341, 0.1341, 0.309], ["O", 0.7919, 0.4836, 0.4683], ["Ga", 0.8348, 0.4814, 0.8276], ["Ga", 0.8403, 0.846, 0.1627], ["Ga", 0.3558, 0.4393, 0.125], ["O", 0.286, 0.1103, 0.6609], ["Ga", 0.1116, 0.7846, 0.2769], ["Ga", 0.6667, 0.007, 0.2939], ["Ga", 0.8084, 0.3157, 0.6565], ["N", 0.2864, 0.6763, 0.8978], ["Ga", 0.3971, 0.3601, 0.3492], ["Ga", 0.1337, 0.1982, 0.0114], ["Ga", 0.4407, 0.8899, 0.1615], ["N", 0.3229, 0.9902, 0.1246], ["O", 0.7665, 0.2476, 0.5153], ["O", 0.7707, 0.5046, 0.9721], ["N", 0.1733, 0.4126, 0.813], ["O", 0.8264, 0.2266, 0.0347], ["Ga", 0.7741, 0.0425, 0.7711], ["O", 0.6278, 0.0289, 0.8233], ["In", 0.2522, 0.2493, 0.7632], ["O", 0.1699, 0.4982, 0.579], ["O", 0.1232, 0.7331, 0.1315], ["Ga", 0.5959, 0.6604, 0.7396], ["In", 0.8874, 0.1369, 0.1844], ["O", 0.3205, 0.2973, 0.4764], ["N", 0.1038, 0.9385, 0.2599], ["O", 0.0104, 0.7988, 0.785], ["Ga", 0.0768, 0.4156, 0.6818], ["Ga", 0.4038, 0.2486, 0.9631], ["Ga", 0.4636, 0.6797, 0.0964], ["Ga", 0.9389, 0.7587, 0.4301], ["O", 0.8755, 0.045, 0.3429], ["In", 0.9466, 0.8906, 0.6362], ["O", 0.9543, 0.0996, 0.5309], ["O", 0.4736, 0.2361, 0.8263], ["O", 0.3755, 0.9565, 0.8478], ["O", 0.4903, 0.8192, 0.0278], ["O", 0.0467, 0.0141, 0.7187], ["O", 0.6054, 0.6131, 0.0993], ["O", 0.0865, 0.4394, 0.3544], ["N", 0.4645, 0.7565, 0.2434], ["In", 0.6082, 0.2636, 0.2018], ["Ga", 0.6185, 0.5119, 0.2158], ["O", 0.9387, 0.7635, 0.2691], ["Ga", 0.8062, 0.0936, 0.4852], ["Ga", 0.1941, 0.8409, 0.5054], ["In", 0.3285, 0.5161, 0.8298], ["O", 0.8638, 0.9401, 0.8538], ["O", 0.1138, 0.3407, 0.0672], ["O", 0.8493, 0.6374, 0.7937], ["O", 0.0794, 0.13, 0.1395], ["Ga", 0.2792, 0.0034, 0.9662], ["O", 0.7134, 0.1291, 0.2139], ["O", 0.65, 0.7233, 0.8774], ["O", 0.3623, 0.3918, 0.6906], ["N", 0.8543, 0.1845, 0.7498], ["N", 0.2506, 0.8402, 0.6512], ["O", 0.6769, 0.6047, 0.6214], ["Ga", 0.527, 0.1188, 0.7384], ["O", 0.126, 0.1413, 0.3753], ["N", 0.0359, 0.8776, 0.4808], ["O", 0.9377, 0.3841, 0.9154], ["Ga", 0.1299, 0.5632, 0.4403], ["Ga", 0.8949, 0.2311, 0.8973], ["O", 0.5463, 0.8031, 0.706], ["O", 0.0815, 0.571, 0.995], ["Ga", 0.8813, 0.772, 0.8716], ["O", 0.5023, 0.5441, 0.7836], ["O", 0.6635, 0.0389, 0.4448], ["N", 0.1323, 0.934, 0.9636], ["O", 0.7169, 0.3907, 0.761], ["In", 0.1871, 0.7801, 0.8013], ["Ga", 0.3382, 0.9622, 0.6882], ["Ga", 0.0895, 0.4281, 0.9424], ["O", 0.4845, 0.2065, 0.0901], ["In", 0.2683, 0.1356, 0.4878], ["Ga", 0.2166, 0.6498, 0.0351], ["Ga", 0.6091, 0.2675, 0.4948], ["Ga", 0.6017, 0.7588, 0.3224], ["O", 0.5876, 0.787, 0.466], ["O", 0.7778, 0.9807, 0.6262], ["N", 0.2694, 0.1662, 0.9361], ["In", 0.9098, 0.4494, 0.35], ["Ga", 0.0717, 0.968, 0.1083], ["O", 0.5252, 0.0022, 0.2306], ["N", 0.3696, 0.5042, 0.4174], ["Ga", 0.716, 0.6463, 0.9932], ["N", 0.3317, 0.595, 0.1335], ["N", 0.9191, 0.4376, 0.681], ["O", 0.9378, 0.2994, 0.2443], ["In", 0.1207, 0.2894, 0.2596], ["O", 0.4923, 0.421, 0.2079], ["Ga", 0.9976, 0.1514, 0.6687], ["In", 0.6141, 0.9093, 0.575], ["O", 0.1039, 0.2605, 0.653], ["O", 0.717, 0.3956, 0.2075], ["In", 0.5347, 0.8708, 0.8661], ["Ga", 0.6461, 0.5371, 0.4852], ["O", 0.9111, 0.9721, 0.1105], ["O", 0.2911, 0.3409, 0.2269], ["Ga", 0.0204, 0.989, 0.8681], ["In", 0.5443, 0.3841, 0.7174], ["In", 0.8586, 0.5929, 0.6067], ["O", 0.5696, 0.4143, 0.5361], ["N", 0.1929, 0.7089, 0.3926], ["O", 0.3762, 0.4016, 0.9759], ["O", 0.0251, 0.148, 0.9081], ["O", 0.4806, 0.0089, 0.6393], ["N", 0.8416, 0.7456, 0.0309]]}, "structure_after_r2scan": {"lattice_angstrom": [[12.034, -0.091, 0.05], [-0.091, 11.958, 0.017], [0.05, 0.017, 11.705]], "sites_fractional": [["O", 0.7095, 0.8587, 0.2473], ["O", 0.531, 0.2595, 0.3613], ["O", 0.9788, 0.6117, 0.4616], ["O", 0.2711, 0.9611, 0.4325], ["Ga", 0.0226, 0.0179, 0.3946], ["In", 0.3466, 0.643, 0.3247], ["Ga", 0.2381, 0.0126, 0.2809], ["Ga", 0.4184, 0.1051, 0.1851], ["O", 0.8978, 0.5252, 0.1956], ["O", 0.6314, 0.6015, 0.3388], ["Ga", 0.3155, 0.4389, 0.5487], ["In", 0.8526, 0.3922, 0.0925], ["In", 0.9715, 0.6489, 0.1072], ["O", 0.5906, 0.2203, 0.6413], ["O", 0.8451, 0.7639, 0.5562], ["O", 0.3317, 0.1355, 0.3063], ["O", 0.7896, 0.4854, 0.4687], ["Ga", 0.835, 0.4794, 0.8275], ["Ga", 0.8397, 0.8453, 0.1614], ["Ga", 0.3555, 0.4388, 0.1258], ["O", 0.2853, 0.112, 0.6606], ["Ga", 0.1121, 0.7853, 0.2779], ["Ga", 0.6651, 0.0053, 0.2911], ["Ga", 0.8088, 0.3147, 0.6554], ["N", 0.2849, 0.6746, 0.8961], ["Ga", 0.4015, 0.3611, 0.3506], ["Ga", 0.1347, 0.199, 0.0117], ["Ga", 0.4394, 0.8871, 0.1622], ["N", 0.3241, 0.9875, 0.1261], ["O", 0.7698, 0.2466, 0.5108], ["O", 0.7694, 0.5035, 0.973], ["N", 0.1721, 0.4117, 0.8136], ["O", 0.8261, 0.2266, 0.0356], ["Ga", 0.7745, 0.0429, 0.7719], ["O", 0.6289, 0.0278, 0.8253], ["In", 0.2485, 0.2507, 0.7618], ["O", 0.1719, 0.5001, 0.58], ["O", 0.1257, 0.7319, 0.132], ["Ga", 0.5927, 0.6612, 0.7389], ["In", 0.8868, 0.1372, 0.1838], ["O", 0.3185, 0.2994, 0.4767], ["N", 0.1033, 0.9383, 0.2599], ["O", 0.0113, 0.7976, 0.7837], ["Ga", 0.0756, 0.4161, 0.6821], ["Ga", 0.4026, 0.2493, 0.9627], ["Ga", 0.4641, 0.678, 0.0963], ["Ga", 0.9387, 0.7597, 0.4308], ["O", 0.8765, 0.0416, 0.341], ["In", 0.9448, 0.8939, 0.6367], ["O", 0.9517, 0.0951, 0.5314], ["O", 0.4792, 0.2365, 0.8281], ["O", 0.3763, 0.9585, 0.8498], ["O", 0.4879, 0.8181, 0.0262], ["O", 0.0483, 0.017, 0.7168], ["O", 0.6043, 0.6131, 0.0964], ["O", 0.0848, 0.4413, 0.3575], ["N", 0.4633, 0.7546, 0.2442], ["In", 0.6093, 0.2622, 0.1994], ["Ga", 0.6176, 0.511, 0.2134], ["O", 0.9381, 0.7644, 0.2679], ["Ga", 0.8058, 0.0921, 0.4833], ["Ga", 0.1935, 0.8423, 0.5061], ["In", 0.3282, 0.5149, 0.8296], ["O", 0.8665, 0.9397, 0.8492], ["O", 0.1178, 0.3402, 0.0702], ["O", 0.8505, 0.6355, 0.794], ["O", 0.0769, 0.1294, 0.1403], ["Ga", 0.2781, 0.0048, 0.9671], ["O", 0.7137, 0.1301, 0.2148], ["O", 0.652, 0.725, 0.8751], ["O", 0.3627, 0.3899, 0.692], ["N", 0.8551, 0.1845, 0.7495], ["N", 0.2516, 0.8428, 0.6526], ["O", 0.675, 0.6061, 0.6206], ["Ga", 0.5305, 0.1192, 0.7408], ["O", 0.1242, 0.1432, 0.3772], ["N", 0.0371, 0.8776, 0.4812], ["O", 0.9379, 0.3847, 0.9182], ["Ga", 0.1254, 0.5665, 0.4435], ["Ga", 0.8968, 0.2319, 0.8974], ["O", 0.5415, 0.802, 0.7048], ["O", 0.0812, 0.5691, 0.9981], ["Ga", 0.8826, 0.7713, 0.87], ["O", 0.5017, 0.5429, 0.7849], ["O", 0.6626, 0.0402, 0.4437], ["N", 0.1316, 0.9354, 0.9627], ["O", 0.7175, 0.3902, 0.7597], ["In", 0.1858, 0.7816, 0.8047], ["Ga", 0.3379, 0.966, 0.689], ["Ga", 0.0887, 0.4277, 0.9447], ["O", 0.4855, 0.205, 0.0882], ["In", 0.2681, 0.1367, 0.4847], ["Ga", 0.2168, 0.6458, 0.0369], ["Ga", 0.6134, 0.2652, 0.4932], ["Ga", 0.6004, 0.7572, 0.3211], ["O", 0.5855, 0.7894, 0.4657], ["O", 0.7751, 0.9806, 0.6257], ["N", 0.2691, 0.1667, 0.9363], ["In", 0.9096, 0.4471, 0.3535], ["Ga", 0.0681, 0.9696, 0.1083], ["O", 0.5252, 0.0006, 0.2283], ["N", 0.3853, 0.5061, 0.4223], ["Ga", 0.717, 0.6454, 0.9902], ["N", 0.332, 0.5934, 0.1339], ["N", 0.9195, 0.4373, 0.6798], ["O", 0.9376, 0.2992, 0.2468], ["In", 0.1201, 0.2916, 0.263], ["O", 0.4928, 0.419, 0.2052], ["Ga", 0.9969, 0.1527, 0.6676], ["In", 0.6122, 0.9118, 0.5748], ["O", 0.1021, 0.2623, 0.6507], ["O", 0.7152, 0.3963, 0.2074], ["In", 0.5336, 0.8717, 0.865], ["Ga", 0.6442, 0.5359, 0.4844], ["O", 0.91, 0.9721, 0.1077], ["O", 0.29, 0.3442, 0.232], ["Ga", 0.0212, 0.9916, 0.868], ["In", 0.545, 0.3831, 0.7187], ["In", 0.8552, 0.5933, 0.6076], ["O", 0.5731, 0.4097, 0.5363], ["N", 0.1928, 0.7087, 0.3937], ["O", 0.3749, 0.4007, 0.9746], ["O", 0.0258, 0.1505, 0.9075], ["O", 0.4805, 0.0109, 0.6403], ["N", 0.8428, 0.7437, 0.0299]]}, "run_times": ["r²SCAN and HSE06 on the channel's crystal in our DFT code (4 atoms): 11 s on 16 vCPUs (Intel Xeon).", "melt, quench and vibrations of the glass with PET-MAD, 6 runs (125 atoms): 2,183 to 3,270 s each on 4 vCPUs (AMD EPYC).", "r²SCAN relaxation of the glass in our DFT code, 5 runs (125 atoms): 107 to 531 s each on 16 vCPUs (AMD EPYC, Intel Xeon).", "levels of the glass in our DFT code, once with HSE06 and twice with dielectric-dependent PBE0, 5 runs (125 atoms): 410 to 652 s each on 16 vCPUs (AMD EPYC).", "r²SCAN relaxation of the glass in our DFT code, with no result: 263 s on 16 vCPUs (AMD EPYC).", "melt and quench of the insulator on the channel with PET-MAD, 10 runs (311 atoms): 1,279 to 1,990 s each on 16 vCPUs (AMD EPYC).", "r²SCAN relaxation of the stack in our DFT code, 10 runs (401 atoms): 484 to 831 s each on 16 vCPUs (AMD EPYC, Intel Xeon)."]}